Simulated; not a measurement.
{"material": "amorphous In₇₂Zn₁₇Al₁₁ oxide", "nominal_atomic_percent": {"Al": 4.55, "In": 29.81, "O": 58.59, "Zn": 7.04}, "how_its_cells_were_made": "The learned potential PET-MAD-S 1.6 cooled 6 melts of about 99 atoms (starting temperature 3000 to 3300 K) at 67 to 220 K/ps, with its pressure corrected to DFT's, to 45% of their starting temperature, and then to 300 K in a few ps. VASP, in r²SCAN+rVV10 without spin, then relaxed each glass's atoms and volume at 0 K. Springs kept the hot anions from pairing. So fast a quench leaves more disorder than a real glass has, and the composition may really crystallise or unmix.", "cell": "Number 1 of 6. One cell's values scatter about the glass's.", "atoms_in_the_cell": {"Al": 4, "In": 30, "O": 58, "Zn": 7}, "structure": {"method": "A learned potential's quench, last relaxed in r²SCAN+rVV10 by our DFT code.", "cubic_cell_side_angstrom": 10.887, "positions_angstrom": {"Al": [[5.13, 6.45, 7.84], [4.35, 0.36, 1.1], [7.84, 5.81, 7.73], [9.19, 3.44, 6.2]], "In": [[1.18, 2.94, 9.45], [8.23, 8.17, 9.54], [5.58, 10.69, 9.24], [9.87, 2.67, 1.19], [1.04, 3.8, 4.06], [10.12, 5.55, 9.65], [3.48, 3.6, 6.61], [7.6, 2.64, 9.18], [0.96, 1.28, 6.32], [10.3, 0.08, 9.8], [6.63, 2.53, 1.53], [5.83, 1.26, 6.45], [9.21, 5.69, 2.06], [0.4, 8.0, 3.95], [4.3, 3.02, 9.68], [7.68, 10.46, 0.86], [6.45, 7.41, 2.85], [6.55, 4.51, 4.7], [3.16, 8.78, 2.53], [3.46, 9.45, 6.32], [3.97, 2.23, 3.64], [1.78, 5.18, 1.3], [0.04, 8.77, 7.23], [8.98, 1.4, 4.01], [1.16, 0.59, 2.12], [0.69, 5.63, 6.59], [3.62, 6.72, 4.87], [0.24, 8.32, 0.59], [5.96, 10.34, 3.87], [8.52, 0.07, 6.81]], "O": [[9.4, 9.42, 0.1], [9.89, 8.27, 5.47], [0.15, 5.88, 4.6], [0.03, 4.42, 2.16], [3.97, 7.15, 9.38], [1.11, 9.39, 2.26], [8.71, 6.52, 0.11], [10.87, 1.95, 3.15], [5.14, 2.98, 5.47], [5.43, 1.01, 2.59], [2.66, 4.14, 10.55], [3.75, 10.02, 8.42], [2.39, 2.29, 5.11], [0.05, 3.27, 5.97], [5.54, 3.65, 2.86], [4.2, 9.46, 0.87], [7.31, 9.31, 2.6], [5.7, 1.9, 8.44], [9.33, 6.98, 8.25], [10.08, 0.45, 5.51], [9.11, 5.16, 6.57], [0.95, 6.5, 10.69], [2.5, 5.08, 5.54], [6.08, 3.57, 10.62], [0.95, 4.83, 8.43], [5.8, 6.42, 1.09], [2.96, 6.63, 2.3], [6.64, 10.43, 7.47], [3.49, 1.19, 10.6], [0.41, 1.28, 0.37], [1.51, 7.4, 7.54], [8.33, 3.31, 4.66], [2.36, 8.37, 4.58], [6.45, 5.56, 6.6], [0.61, 1.17, 8.46], [5.96, 0.71, 0.25], [5.24, 5.96, 3.96], [8.11, 4.63, 9.04], [10.34, 3.61, 10.3], [9.42, 9.75, 8.24], [8.35, 1.26, 2.04], [8.2, 3.98, 1.36], [8.43, 2.22, 7.25], [4.21, 4.87, 8.15], [6.6, 9.14, 10.33], [1.54, 10.18, 6.65], [10.33, 7.39, 2.27], [7.92, 6.12, 3.69], [2.74, 3.81, 2.73], [2.86, 2.38, 8.17], [6.65, 6.83, 8.74], [4.37, 7.56, 6.63], [7.32, 0.53, 5.03], [4.49, 0.09, 5.33], [1.16, 9.49, 9.87], [3.11, 0.49, 2.49], [4.88, 8.57, 3.72], [8.51, 1.13, 10.22]], "Zn": [[2.4, 0.34, 9.15], [4.5, 5.21, 2.26], [7.05, 5.33, 10.75], [2.6, 5.71, 9.23], [5.09, 7.88, 10.81], [9.13, 6.5, 5.12], [2.57, 8.42, 9.03]]}}, "density": {"method": "The volume that VASP's r²SCAN+rVV10 gave after the learned potential's quench.", "known_error": "It was 4% from the measured density (root mean square) in 45 oxide glasses and dense films.", "g_per_cm3": 6.35}, "thermal_conductivity": {"method": "Calculated by the harmonic theory of Allen and Feldman, in r²SCAN+rVV10 without spin, by our plane-wave PAW DFT code. That relaxed the cell's atoms again at its volume, to 0.003 eV/Å, and found its force constants by perturbation theory, at 500 eV and Γ. They were interpolated to 4×4×4 wavevectors, with the long-ranged forces of the Born charges. A mode's diffusivity sums its couplings to the others by the heat flux, and we gave that sum's delta function a Gaussian's standard deviation of 1 meV, which is four spacings of the lower half of the modes. The modes have Bose–Einstein statistics, and the structure is frozen at every temperature. Anharmonicity, the long free paths of sound waves, any electrons' heat and a film's interfaces are left out.", "known_error": "It usually reads low, and it failed its check on films. For about 55 bulk oxide glasses at room temperature, it gave a median 0.8 of the measured value, and 0.65 to 1.1 for eight in ten. About a quarter of those were measured as diffusivities, which we multiplied by our own heat capacities. For 19 oxide and nitride films the median was 0.8 too, but that range was 0.5 to 1.6, and it predicted the changes between one laboratory's films no better than assuming none. In–Zn and In–Ga–Zn oxides read 0.45 to 0.75, and no oxide of Hf or Zr could be checked. Other temperatures are nearly unchecked, and the cold values can be much lower still, as Si₃N₄'s was at 100 K.", "cautions": ["Some of these results are doubtful; see the notes after them."], "at_300_k_w_per_m_k": 0.819, "along_x_y_and_z_at_300_k_w_per_m_k": [0.843, 0.826, 0.787], "by_temperature_w_per_m_k": {"100 K": 0.458, "150 K": 0.602, "200 K": 0.702, "250 K": 0.771, "300 K": 0.819, "400 K": 0.875, "500 K": 0.906, "600 K": 0.924}, "notes_on_the_results": {"cautions": ["In this cell, the Bragg reflections are near or over our limit for a glass, so there may be some crystalline order."]}}, "dielectric_response": {"method": "Perturbation theory in r²SCAN+rVV10 by our DFT code, on a shifted 2×2×2 mesh, with the ions' part from the harmonic modes at Γ. One soft mode can dominate that part in a cell.", "known_error": "These weren't themselves checked against measurements. In 356 oxide cells both constants were a median 2% above those of a method in VASP, whose static constant erred by about 25% against measured oxides. That one was 1.6 to 1.8 times too high for five of nine films with much La or Zr, and only 0.4 to 0.6 of the four highest measured constants, those of Nb₂O₅, SrTa₂O₆, LaLuO₃ and a bismuth borate.", "electronic_dielectric_constant": 4.26, "static_dielectric_constant": 19.4, "mean_born_charges_e": {"Al": 2.83, "In": 3.21, "O": -2.12, "Zn": 2.18}}, "notes_on_the_results": {"remarks": ["3 of the 6 melts showed Bragg peaks at first, and ended amorphous only when cooled again, faster."]}, "run_times": ["r²SCAN+rVV10 relaxation, perturbation theory with a field and Allen–Feldman sums in our DFT code (99 atoms): 568 s on 16 vCPUs (AMD EPYC)."]}